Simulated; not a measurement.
{"formula": "Sr3Mn2TiO9", "space_group": "P-3m1", "property": "lattice thermal conductivity", "of": {"temperature_K": 600}, "method": {"name": "the phonons' Boltzmann equation with three-phonon, four-phonon and isotope scattering but none by spins, and wave-like tunnelling between branches, on forces from r²SCAN+U", "program": "The DFT code, phono3py 4.13 and FourPhonon 1.3, with our own scripts for the force constants", "known_error": "In our test of r²SCAN near 300 K on 7 crystals with such strongly damped phonons, it was typically a factor of 1.4 from the measured value, and mostly too low. None of those was a metal or a magnet, or held hydrogen."}, "notes": ["The crystal is taken as perfectly ordered, and any mixing of its elements on one kind of site, as in a solid solution, would usually lower the conductivity, and greatly if their masses differ widely.", "The conductivity is a mean over directions, for the perfect lattice as it is at 0 K, whether or not that survives to this temperature.", "The force constants were fitted to the forces in 84 randomly displaced supercells, with Born charges found by perturbation theory with PBEsol+U, on the crystal as relaxed in that, with a U of 3.9 eV on Mn.", "The forces are those of the antiferromagnetic state that was calculated, at 0 K. Heat that the spins carry is left out, and so is their scattering of phonons. That scattering would lower the lattice's part, above all where the spins are disordered. In our test at 300 K, MnF₂, MnO and MnTe, and NiO and Fe₂O₃ with a U, came out at 0.7 to 1.4 times their measured conductivities, but Cr₂O₃ at 3.4 times.", "The strongest bonds set the cubic forces' share, which says little of a loosely held atom.", "The carriers' medians are weighted by the heat that each mode carries, and that of the free path needn't be the product of the other two. These medians follow whichever modes still carry the heat, so more scattering can raise them.", "Branches are counted from the lowest at each wavevector.", "The phonons' mesh has 567 wavevectors, and a listed mode's share of the heat is that of all its equivalent wavevectors together. The modes nearest Γ also stand for the longer waves that the mesh misses, so their shares, and those of the lowest frequencies, depend on the mesh. The four-phonon rates are sampled at random, so the lifetime and share of a mode that is scattered mostly that way can be far off.", "Tunnelling between branches is in the conductivity, and is left out of the shares of the heat and of the medians.", "An element's sites are numbered in the order in which the structure lists them.", "The heat capacity and the diffusivity too are the vibrations' alone.", "Wavevectors q are in the reciprocal axes of the conventional cell.", "The remaining notes are on the crystal's structure and ground state.", "In our tests on oxides, the gap in r²SCAN with a U missed measured ones by 0.5 eV on average, and was about as often too wide as too narrow.", "r²SCAN+U can choose the wrong magnetic order, or give one to a crystal that really has none."], "caution": "Some of these results are doubtful; see the notes after them.", "values": {"conductivity_W_per_m_K": 4.3, "conductivity_by_axis_W_per_m_K": {"a": 4.3, "b": 4.3, "c": 4.1}, "isotopically_pure_conductivity_W_per_m_K": 4.3, "conductivity_in_100_nm_grains_W_per_m_K": 3.8, "conductivity_by_axis_within_one_100_nm_grain_W_per_m_K": {"a": 3.9, "b": 3.9, "c": 3.7}, "frequency_below_which_heat_is_carried_in_100_nm_grains_cm-1": {"50%": 138, "90%": 380}, "percent_of_heat_by_the_lowest_three_branches_in_100_nm_grains": 45, "lattice_thermal_diffusivity_mm2_per_s": 1.2, "isochoric_heat_capacity_MJ_per_m3_K": 3.44, "heat_carriers": {"median_free_path_nm": 3.0, "median_speed_km_per_s": 3.8, "median_lifetime_ps": 1.2, "percent_of_heat_capacity_that_carries_half_the_heat": 2.2}, "frequency_below_which_heat_is_carried_cm-1": {"50%": 108, "90%": 370}, "percent_of_heat_by_frequency_cm-1": {"0 to 50": 11, "50 to 100": 35, "100 to 150": 12, "150 to 200": 11, "200 to 250": 9, "250 to 300": 5, "300 to 350": 4, "350 to 400": 8, "400 to 450": 3, "over 450": 2}, "percent_of_heat_by_branch": {"1": 16, "2": 17, "3": 20, "4": 1, "5": 1, "6": 1, "7 to 45": 44}, "modes_that_carry_the_most_heat": [{"branch": 3, "at": "q = (1/9, 0, 0)", "equivalent_wavevectors": 6, "frequency_cm-1": 61, "speed_km_per_s": 7.4, "lifetime_ps": 8.7, "percent_of_heat": 7.3}, {"branch": 3, "at": "q = (1/9, 0, 1/7)", "equivalent_wavevectors": 6, "frequency_cm-1": 81, "speed_km_per_s": 7.0, "lifetime_ps": 5.2, "percent_of_heat": 3.2}, {"branch": 3, "at": "q = (0, 1/9, 1/7)", "equivalent_wavevectors": 6, "frequency_cm-1": 79, "speed_km_per_s": 6.9, "lifetime_ps": 5.2, "percent_of_heat": 3.2}, {"branch": 2, "at": "q = (1/9, 0, 0)", "equivalent_wavevectors": 6, "frequency_cm-1": 37, "speed_km_per_s": 4.5, "lifetime_ps": 9.9, "percent_of_heat": 3.1}, {"branch": 3, "at": "q = (0, 0, 1/7)", "equivalent_wavevectors": 2, "frequency_cm-1": 55, "speed_km_per_s": 7.5, "lifetime_ps": 11, "percent_of_heat": 3.0}, {"branch": 1, "at": "q = (1/9, 0, 0)", "equivalent_wavevectors": 6, "frequency_cm-1": 36, "speed_km_per_s": 4.4, "lifetime_ps": 9.9, "percent_of_heat": 2.9}, {"branch": 2, "at": "q = (0, 1/9, 1/7)", "equivalent_wavevectors": 6, "frequency_cm-1": 50, "speed_km_per_s": 4.4, "lifetime_ps": 8.1, "percent_of_heat": 2.0}, {"branch": 2, "at": "q = (1/9, 0, 1/7)", "equivalent_wavevectors": 6, "frequency_cm-1": 49, "speed_km_per_s": 4.4, "lifetime_ps": 7.7, "percent_of_heat": 2.0}], "heat_capacity_weighted_anharmonic_linewidth_percent_of_frequency": 5.8, "cubic_forces_at_classical_thermal_displacements_percent_of_harmonic": 19, "four_phonon_percent_of_heat_carrying_phonons_scattering": 18, "tunnelling_percent_of_conductivity": 27}, "structure": {"cell": {"a": 5.42, "c": 6.64}, "sites": [["Sr", "1a", 0, 0, 0], ["Sr", "2d", "1/3", "2/3", 0.3279], ["Mn", "2d", "1/3", "2/3", 0.8353], ["Ti", "1b", 0, 0, 0.5], ["O", "3e", 0.5, 0, 0], ["O", "6i", 0.1694, 0.8306, 0.6698]], "relaxed_in": "r²SCAN+U (U = 1.7 eV on Mn and 1.4 eV on Ti)", "starting_structure": "a calculated one from the Alexandria database"}, "ground_state": {"method": "r²SCAN+U", "program": "dft", "energy_above_hull_meV_per_atom": 11, "magnetic_order": "antiferromagnetic"}, "notes_on_the_results": {"notes": ["The conductivity would be 21% higher without four-phonon scattering, and 1% lower in the relaxation-time approximation.", "Our own correction for the longest sound waves, which phono3py's mesh samples poorly, gives 9% of the conductivity.", "The grains' walls are taken to scatter every phonon. The conductivity in grains includes 1.2 W/(m K) of tunnelling, which was calculated again with the walls' scattering added to the modes' widths. The values by axis within one grain include tunnelling.", "Tunnelling isn't calculated again for the mean values without four-phonon scattering and with one isotope of each element, but is held at 1.2 W/(m K).", "By the fitted force constants, the lowest optical mode at Γ is 133 cm⁻¹, moving the atoms mostly along c, with 92% of its kinetic energy on Sr (58% on Sr1 and 34% on Sr2); and the lowest mode of the waves that double the cell, at A, is 72 cm⁻¹, moving the atoms mostly perpendicular to c, with 100% of its kinetic energy on O (55% on O2 and 45% on O1). A mode can be low because its atoms are heavy, so these shares needn't show which atom is held most loosely.", "At 600 K its phonons are strongly damped. Heat then also shifts their frequencies, which is left out, and can change the value by a third or more.", "A separate calculation of its harmonic spectrum, by frozen waves, found no imaginary mode at its own wavevectors."]}, "run_times": {"this_property": ["Drawing of randomly displaced supercells: 2 s on 4 vCPUs (AMD EPYC).", "r²SCAN+U single point, 88 runs (spin-polarised): from 12 s (60 atoms, 2×2×2 k-mesh) to 53 s (75 atoms, 18 k-points) on 16 vCPUs (AMD EPYC), summing to 36 min.", "PBEsol+U single point, 2 runs (15 atoms, spin-polarised): 12 s (72 k-points) and 20 s (288 k-points) on 4 vCPUs (AMD EPYC).", "PBEsol+U relaxation (15 atoms, 72 k-points, spin-polarised, 5 steps): 20 s on 4 vCPUs (AMD EPYC).", "PBEsol+U single point with band energies (15 atoms, 288 k-points, bands at 78 k-points, spin-polarised): 20 s on 16 vCPUs (AMD EPYC).", "PBEsol+U single point with band energies (15 atoms, 288 k-points, bands at 32 k-points, spin-polarised): 31 s on 4 vCPUs (AMD EPYC).", "PBEsol+U DFPT permittivity and Born charges with their ground state (15 atoms, 100 k-points, further k-points of its own for the field's response, spin-polarised): 53 s on 16 vCPUs (AMD EPYC).", "phono3py and FourPhonon, phonon Boltzmann transport with three-phonon scattering and randomly sampled four-phonon processes, after a fit of force constants to given forces (15 atoms, 567 three-phonon q-points): 4.1 min on 16 vCPUs (AMD EPYC).", "Together these used 11 vCPU-hours."]}}